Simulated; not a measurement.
{"formula": "Np2O2BrCl", "space_group": "P4mm", "property": "Bader charges", "method": {"name": "r²SCAN+U (U = 1 eV on Np), with Bader's analysis of the density", "program": "our DFT code", "known_error": "In our tests on over 100 crystals, our DFT code's and VASP's mean charges of an element differed by 0.01 e in the median, and by about 0.3 e at most, in perchlorates, where our DFT code's match a calculation with all the electrons."}, "notes": ["A Bader charge is not an oxidation state: in a salt it's usually smaller, and in an alloy it also counts how the atoms share the space.", "Our own script averages the atoms' charges, and gives any maximum of the density on a bond between two like atoms of a non-metal or metalloid to those atoms.", "The values leave out spin–orbit coupling.", "The remaining notes are on the crystal's structure and ground state.", "The ground state's moments on neptunium are the spins alone, without the orbital moments that spin–orbit coupling brings. The real moments on neptunium, and their order, may be quite different, or they may vanish.", "r²SCAN+U can choose the wrong magnetic order, or give one to a crystal that really has none."], "caution": "The crystal's structure or ground state is in some doubt; see the notes after the results.", "values": {"mean_charges_e": {"Np": 2.11, "O": -1.35, "Br": -0.73, "Cl": -0.79}, "mean_basin_volumes_Å3": {"Np": 19.4, "O": 12.1, "Br": 29.6, "Cl": 25.9}}, "structure": {"cell": {"a": 4.046, "c": 7.242}, "sites": [["Np", "1a", 0, 0, 0], ["Np", "1b", 0.5, 0.5, 0.3389], ["O", "2c", 0.5, 0, 0.1714], ["Br", "1a", 0, 0, 0.5453], ["Cl", "1b", 0.5, 0.5, 0.8213]], "relaxed_in": "r²SCAN+U (U = 1 eV on Np)", "starting_structure": "a calculated one from the Open Quantum Materials Database"}, "ground_state": {"method": "r²SCAN+U", "program": "our DFT code", "energy_above_hull_meV_per_atom": 5, "magnetic_order": "ferromagnetic", "kind_of_order_is_decided_in_this_method": false}, "notes_on_the_results": {"notes": ["The remaining notes are on the crystal's structure and ground state.", "The magnetic order is undecided, since the lowest states are too close to rank with confidence.", "The gap depends on the order: in r²SCAN+U and on the same k-points, another state, with opposed spins and no net moment, has a gap that is 0.36 eV wider.", "An order of the f orbitals shifts atoms by up to 0.03 Å, which is averaged out in the structure that is given."]}, "run_times": {"this_property": ["Our DFT code, r²SCAN+U single point with Bader charges (6 atoms, 512 k-points, spin-polarised): 67 s on 16 vCPUs (Intel Xeon)."]}}